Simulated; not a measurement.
{"film": "amorphous Ga–Zn oxide (Ga:Zn = 1:1)", "defect": "an oxygen vacancy", "method": "Plane-wave PAW DFT in VASP 6.6.1, with the potentials In_d, Ga_d_GW, Zn, O and H, at 450 eV, in a periodic amorphous cell of about 72 metal atoms, made self-consistent at the one k-point (¼, ¼, ¼). Each run begins with a rough one in PBEsol, which in a charged cell gives a BRMIX warning, as it starts from neutral atoms. Every run is a single point at a structure that r²SCAN relaxed in our DFT code, in a cell that a learned potential had quenched. A defect's structure is a minimum from a search about one site. It needn't be the lowest there, nor its charge the stable one. The cell has one defect for about 100 O, and a uniform background cancels any charge. Its O are matched to the perfect film's by the least movement, which also names any vacant site, and a distance from the defect is from the nearest of that site and its H. The O K edge is the absorption of X-rays by one O's 1s electron, in the dipole approximation, as the mean of three polarisations. The cell is made self-consistent, without spin, with a whole 1s electron or half of one taken from that O and from the cell, in the meta-GGA r²SCAN or LAK. With that density held, the empty levels are found at four special k-points. A line's energy is its level, plus the cost in total energy of the whole hole in the same functional, plus one constant for each method, which puts crystalline ZnO's highest peak at 537.6 eV, the median of seven published spectra, which span 1.1 eV. Lines are Gaussians, 1 eV wide at half height, and there are no vibrations or excitations of a second electron. Everything is for 528 to 548 eV. The edge is where the cross-section first reaches 0.25 Mb, the mean energy is weighted by it, and a peak is a maximum that stands out by 3% of the highest. An initial-state shift is the depth of r²SCAN's 1s level with no hole, less the mean in the perfect cell. For that, the levels of the half of the atoms that lie furthest from the defect are aligned with the perfect cell's. The O is the hydroxyl's, or at a vacancy the one within 4 Å whose level the vacancy changes most, up or down. It's compared with the O at the same site of the perfect film. A film's spectrum would be the mean over all its O. In, Ga and Zn count as bonded to O within 2.65, 2.35 and 2.5 Å, and to H within 2.45, 2.2 and 2.25, and H to O within 1.3.", "film's_making": "The film is modelled by 8 cubic, periodic and stoichiometric cells of 162 atoms, with no surface and no hydrogen of their own. A learned potential cooled each from a melt, at 10 K/ps from 1,900 to 700 K, at no pressure. r²SCAN relaxed the cells to zero pressure, though a cube keeps a shear stress of about 1 GPa, and aged them: it put a vacancy (neutral, and +2) or a proton at each O, or a hydride beside each metal atom, relaxed, undid that and relaxed again, and kept any form that was over 0.04 eV lower with no O–O or metal–metal bond. A wider search can still find lower ones. A sputtered or ALD film isn't made so, and its structure may differ.", "known_errors": "At three sites in r²SCAN with a whole hole, a 3×3×3 mesh in place of the four k-points changed the cross-section by 1% on average, and moved the edge and peaks by at most 0.1 eV, though a faint peak can come or go. No larger cell was tried, and no second code has repeated a spectrum.", "lab_check": "Six measured peaks of crystalline β-Ga₂O₃, In₂O₃ and Mg(OH)₂ were compared with our nearest ones. On the scale that we had fixed beforehand, from the highest peaks of ZnO and MgO, r²SCAN's with a whole hole were 1.0 eV off on average, or 30% of the peaks' spacing, which misses our bar of 15%. That matched different peaks of MgO, so after seeing the spectra we set the scale here on ZnO alone. On it the miss is 0.5 eV (15%) with a whole hole in either functional, which is no fresh test. Half a hole does as well on the oxides, but gives no separate first peak in the hydroxide. The heights weren't checked, and we found no measured spectrum of a film like these or of a defect.", "series": "O K edges: oxygen vacancies in amorphous Ga–Zn oxide (Ga:Zn = 1:1)", "cell": {"name": "cell 2, site 115", "atoms_with_no_defect": "Ga36 Zn36 O90", "side_Å": 12.53, "film's_density_g/cm³": 5.17}, "charge": "0", "metals_about_the_vacant_site_in_the_perfect_film": "Ga2Zn", "atoms_within_4_Å_of_the_defect_or_described_below,_by_their_numbers_in_this_cell,_xyz_in_Å": "the vacant site: 0.00 0.00 0.00; Ga 17: 0.88 0.39 0.98; Zn 49: -1.14 -0.96 1.07; O 152: 1.57 0.70 -0.68; Ga 32: 0.43 0.25 -2.08; O 103: -1.30 -0.24 -2.28; O 121: 2.13 -0.87 1.83; O 90: 0.96 2.09 1.86; O 156: -2.57 -1.76 -0.06; O 87: 1.35 -1.24 -2.66; O 149: -0.44 -2.86 1.46; Ga 30: 1.43 -2.61 1.37; Zn 41: -0.67 1.52 2.84; O 119: -2.16 -0.39 2.70; O 97: 0.74 1.81 -2.92; Zn 43: -2.06 -1.97 -2.07; O 145: 1.85 -3.05 -0.34; Zn 52: 2.25 2.36 -1.50; Zn 40: -2.54 1.23 -2.38; Ga 26: 2.64 -2.08 -1.68", "O": "atom 119", "is": "the most changed O within 4 Å", "neighbours_(and_how_many_O_each_metal_has)": "Ga at 1.85 Å (4 O), Ga at 1.87 Å (4 O), Zn at 2.00 Å (3 O), Zn at 2.43 Å (4 O)", "from_the_defect_Å": 3.48, "in_the_perfect_film": "Ga at 1.91 Å (4 O), Ga at 1.92 Å (4 O), Zn at 1.98 Å (4 O), Zn at 2.25 Å (4 O)", "moved_from_there_Å": 0.28, "initial-state_shift_in_r²SCAN_eV": 0.23, "of_which_the_change_from_the_perfect_film_eV": -0.58, "absorption_in_the_perfect_film": {"cross-section_in_Mb_at_every_0.5_eV_from_528_eV": {"r²SCAN, whole hole": "0.00 0.00 0.00 0.00 0.00 0.00 0.00 0.00 0.01 0.05 0.19 0.50 0.96 1.29 1.38 1.27 1.14 1.13 1.12 0.98 0.87 0.77 0.63 0.52 0.47 0.42 0.39 0.38 0.40 0.41 0.37 0.31 0.29 0.28 0.29 0.32 0.36 0.39 0.38 0.38 0.35", "r²SCAN, half a hole": "0.00 0.00 0.00 0.00 0.00 0.00 0.00 0.01 0.03 0.10 0.22 0.42 0.67 0.94 1.15 1.25 1.28 1.32 1.29 1.25 1.24 1.13 0.95 0.80 0.68 0.58 0.51 0.51 0.54 0.52 0.44 0.38 0.34 0.34 0.37 0.41 0.43 0.44 0.45 0.42 0.39", "LAK, whole hole": "0.00 0.00 0.00 0.00 0.00 0.00 0.00 0.00 0.01 0.06 0.22 0.56 1.00 1.27 1.33 1.22 1.11 1.11 1.08 0.93 0.82 0.72 0.58 0.48 0.44 0.41 0.38 0.36 0.38 0.40 0.36 0.31 0.29 0.28 0.28 0.31 0.36 0.38 0.38 0.37 0.34"}, "peaks_in_eV_(and_Mb)": {"r²SCAN, whole hole": "534.9 (1.38)", "r²SCAN, half a hole": "536.6 (1.32), 542.1 (0.54), 546.9 (0.45)", "LAK, whole hole": "534.9 (1.34), 546.5 (0.38)"}, "edge_eV": {"r²SCAN, whole hole": 533.13, "r²SCAN, half a hole": 533.09, "LAK, whole hole": 533.05}, "mean_energy_eV": {"r²SCAN, whole hole": 538.62, "r²SCAN, half a hole": 539.02, "LAK, whole hole": 538.57}}, "absorption_with_the_defect": {"cross-section_in_Mb_at_every_0.5_eV_from_528_eV": {"r²SCAN, whole hole": "0.00 0.00 0.00 0.00 0.00 0.00 0.00 0.02 0.07 0.20 0.36 0.49 0.63 0.82 0.98 1.10 1.17 1.16 1.10 1.05 1.00 0.85 0.74 0.67 0.58 0.50 0.47 0.47 0.45 0.40 0.35 0.31 0.27 0.29 0.31 0.31 0.31 0.33 0.37 0.39 0.40", "r²SCAN, half a hole": "0.00 0.00 0.00 0.00 0.00 0.00 0.02 0.05 0.14 0.26 0.34 0.40 0.50 0.64 0.82 1.00 1.11 1.12 1.14 1.25 1.29 1.20 1.10 0.96 0.81 0.70 0.65 0.65 0.61 0.52 0.43 0.36 0.36 0.39 0.38 0.36 0.38 0.42 0.43 0.45 0.46", "LAK, whole hole": "0.00 0.00 0.00 0.00 0.00 0.00 0.00 0.03 0.09 0.22 0.37 0.49 0.61 0.79 0.97 1.10 1.17 1.14 1.07 1.01 0.96 0.80 0.68 0.62 0.54 0.47 0.45 0.44 0.44 0.39 0.34 0.31 0.27 0.28 0.30 0.31 0.31 0.33 0.37 0.37 0.39"}, "peaks_in_eV_(and_Mb)": {"r²SCAN, whole hole": "536.1 (1.18)", "r²SCAN, half a hole": "537.8 (1.30)", "LAK, whole hole": "536.1 (1.17)"}, "edge_eV": {"r²SCAN, whole hole": 532.66, "r²SCAN, half a hole": 532.47, "LAK, whole hole": 532.6}, "mean_energy_eV": {"r²SCAN, whole hole": 538.79, "r²SCAN, half a hole": 539.21, "LAK, whole hole": 538.76}}, "change_from_the_perfect_film_eV": {"edge": {"r²SCAN, whole hole": -0.47, "r²SCAN, half a hole": -0.62, "LAK, whole hole": -0.45}, "mean energy": {"r²SCAN, whole hole": 0.17, "r²SCAN, half a hole": 0.19, "LAK, whole hole": 0.19}}, "run_times": ["r²SCAN ground state, with core levels and field gradients, in VASP, 2 runs (161 to 162 atoms): 400 to 481 s each on 16 vCPUs (AMD EPYC, Intel Xeon).", "r²SCAN single point with a core hole, and its absorption at that density, in VASP, 2 runs (161 to 162 atoms): 1,191 to 1,641 s each on 16 vCPUs (AMD EPYC).", "r²SCAN single point with half a core hole, and its absorption at that density, in VASP, 2 runs (161 to 162 atoms): 1,150 to 1,688 s each on 16 vCPUs (AMD EPYC, Intel Xeon).", "LAK single point with a core hole, and its absorption at that density, in VASP, 2 runs (161 to 162 atoms): 1,920 to 2,030 s each on 16 vCPUs (AMD EPYC, Intel Xeon).", "LAK ground state, with core levels and field gradients, in VASP, 2 runs (161 to 162 atoms): 536 to 653 s each on 16 vCPUs (AMD EPYC, Intel Xeon)."]}